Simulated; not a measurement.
{"formula": "BiGaV2O8", "space_group": "P-3m1", "property": "effective masses", "method": {"name": "r²SCAN without spin–orbit coupling or phonons, as the bare bands' conductivity masses, averaged over each edge's carriers at 300 K", "program": "The DFT code and BoltzTraP2 26.3.1", "known_error": "Without spin–orbit coupling, masses in compounds of Tl, Pb, Bi, Po or At can be far off, and in our tests on two lead chalcogenides were about four times the measured ones or more."}, "notes": ["A carrier's mass is the harmonic mean over directions.", "The distance to the next band is the least at one k-point, among the states within 0.1 eV of the edge.", "Spin–orbit coupling on its heavy atoms can change the masses markedly.", "Values are capped at 50 mₑ. A heavier mass is only rough, and the interpolation's noise can make it far too light.", "The remaining notes are on the crystal's structure and ground state.", "With spin–orbit coupling a gap in r²SCAN is usually too narrow, so it needn't be nearer the real one than the gap without."], "structure": {"cell": {"a": 5.525, "c": 6.265}, "sites": [["Bi", "1a", 0, 0, 0], ["Ga", "1b", 0, 0, 0.5], ["V", "2d", "1/3", "2/3", 0.2249], ["O", "2d", "1/3", "2/3", 0.9656], ["O", "6i", 0.1581, 0.8419, 0.3005]], "relaxed_in": "r²SCAN", "starting_structure": "a calculated one from the Alexandria database"}, "values": {"electron_mass_mₑ": 2.0, "electron_masses_by_direction_mₑ": {"in the ab plane": 1.4, "along c": "over 50"}, "electron_density_of_states_mass_mₑ": 6.2, "effective_density_of_conduction_states_at_300_K_per_cm3": 3.8e+20, "conduction_bottom_at": "A", "distance_to_the_next_conduction_band_eV": 0.0, "hole_mass_mₑ": 1.9, "hole_masses_by_direction_mₑ": {"in the ab plane": 7.9, "along c": 0.74}, "hole_density_of_states_mass_mₑ": 4.7, "effective_density_of_valence_states_at_300_K_per_cm3": 2.5e+20, "valence_top_at": "H", "distance_to_the_next_valence_band_eV": 0.32}, "ground_state": {"method": "r²SCAN", "program": "dft", "energy_above_hull_meV_per_atom": 78, "magnetic_order": "none"}, "notes_on_the_results": {"notes": ["Electrons, whose edge lies at A: 1.37 mₑ in the ab plane and 280 along c, with a harmonic mean of 2.04. Their density-of-states mass, with all bands and valleys, is 6.16 mₑ. Two bands meet at the edge, to within 5 meV.", "The remaining notes are on the crystal's structure and ground state.", "Without spin–orbit coupling, a wide gap in r²SCAN of an oxide of Bi is typically within about 10% of the measured edge of absorption."]}, "run_times": {"this_property": ["r²SCAN single point with band energies, 2 runs (12 atoms, 4×4×4 k-mesh): 8 s (bands at 1 k-point) and 12 s (bands at 55 k-points) on 4 vCPUs (AMD EPYC).", "r²SCAN single point with band energies, 4 runs (12 atoms, 4×4×4 k-mesh): from 8 s (bands at 258 k-points) to 10 s (bands at 320 k-points) on 16 vCPUs (AMD EPYC), summing to 35 s.", "BoltzTraP2, band interpolation and Boltzmann transport (12 atoms, 5 bands, 527 irreducible k-points): 7 s on 4 vCPUs (AMD EPYC).", "Together these used 11 vCPU-minutes."]}}